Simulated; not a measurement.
{"formula": "TmCd", "space_group": "Pm-3m", "property": "relaxed structure and ground state", "method": {"name": "vdW-DF-cx", "program": "VASP 6.6.1", "in_general": "The crystal is relaxed with density functional theory in VASP, a plane-wave PAW code, using vdW-DF-cx, a nonlocal van der Waals functional, with spin. DFT starts from a learned potential's guess (PET-MAD or PET-OMat) where that lies near the starting structure, and from the starting structure too where the guess goes far. A few collinear magnetic orders are tried wherever a moment survives, and the relaxation keeps the starting symmetry unless such an order lowers it. All this is at 0 K, for perfectly ordered crystals, without zero-point energy, spin–orbit coupling or a Hubbard U. VASP gives the energies, forces and stresses, and our own optimiser moves the atoms and the cell, with the stress corrected for the finite cutoff.", "caveats": ["Holding 4f in the core can leave false steps in formation energy against La and Lu, which keep it in the valence. We haven't measured them in vdW-DF-cx. A frozen 4f shell overstates the lanthanides' contraction. In our r²SCAN tests against measured cells, insulators' volumes were typically 2% too large with Pr or Nd and 1 to 2% too small with Dy to Tm, against 0.5% too large with Y, La or Lu.", "Our PAW files hold the 4f electrons of Tm in the core, as those of a trivalent ion, so its 4f moments and levels are left out unless a method treats that shell by name."]}, "notes": ["Tm is calculated as trivalent, with its 4f electrons held in the core, so their moment and levels are left out.", "Holding 4f in the core can leave false steps in formation energy against La and Lu, which keep it in the valence. We haven't measured them in vdW-DF-cx. A frozen 4f shell overstates the lanthanides' contraction. In our r²SCAN tests against measured cells, insulators' volumes were typically 2% too large with Pr or Nd and 1 to 2% too small with Dy to Tm, against 0.5% too large with Y, La or Lu."], "values": {"volume_Å3_per_atom": 24.04, "density_g_per_cm3": 9.72, "formation_energy_eV_per_atom": -0.339, "band_gap_eV": 0.0, "magnetic_order_without_4f_moments": "none"}, "structure": {"cell": {"a": 3.636}, "sites": [["Tm", "1a", 0, 0, 0], ["Cd", "1b", 0.5, 0.5, 0.5]], "relaxed_in": "vdW-DF-cx", "starting_structure": "a measured one from the Crystallography Open Database", "before_relaxation": {"space_group": "Pm-3m", "cell": {"a": 3.645}, "sites": [["Tm", "1a", 0, 0, 0], ["Cd", "1b", 0.5, 0.5, 0.5]]}}, "measured": ["Measured at an unlisted temperature: a = 3.645 Å (Dopovidi Akademii Nauk Ukrains'koi RSR, page 1025, 1966; COD 1524774). The relaxed volume is 0.7% smaller."], "notes_on_the_results": {"notes": ["Relaxed TmCd: space group Pm-3m, 2 atoms in the primitive cell, 24.04 Å³ per atom, 9.72 g/cm³", "Neighbours: Tm has 8 Cd at 3.15 Å and 6 Tm at 3.64 Å. Cd has 8 Tm at 3.15 Å and 6 Cd at 3.64 Å.", "Formation energy: −0.339 eV per atom, from hcp Tm (space group P6_3/mmc) and hcp Cd (space group P6_3/mmc).", "Magnetism: no moments. No lower state came from starting with parallel spins. Tm's 4f moment is left out, since its 4f electrons are held in the core.", "Band gap (vdW-DF-cx): none, so it is a metal. The density of states at the Fermi level, averaged over about 0.1 eV, is 0.91 per eV per atom."]}, "run_times": {"this_calculation": ["The learned potential PET-OMat, first guess at the structure, which DFT may not use (2 atoms): 10 s on 4 vCPUs (Intel Xeon).", "VASP, vdW-DF-cx single point, 3 runs (2 atoms, light settings): from 14 s (864 k-points, spin-polarised) to 19 s (5×5×5 k-mesh, spin-polarised) on 16 vCPUs, summing to 47 s.", "The learned potential PET-OMat, finite-difference Hessian to precondition DFT's relaxation, 2 runs (2 atoms): 9 to 10 s each on 4 vCPUs (Intel Xeon).", "VASP, vdW-DF-cx relaxation, 2 runs (2 atoms, 3 steps): 41 s (11×11×11 k-mesh) and 49 s (2,916 k-points) on 16 vCPUs.", "VASP, vdW-DF-cx single point with band energies (2 atoms, 11×11×11 k-mesh, bands at 91 k-points): 18 s on 16 vCPUs (Intel Xeon).", "Together these used 43 vCPU-minutes."]}}